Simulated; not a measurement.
{"formula": "YCrO3", "space_group": "C2/c", "property": "effective masses", "method": {"name": "r²SCAN+U without spin–orbit coupling or phonons, as the bare bands' conductivity masses, averaged over each edge's carriers at 300 K", "program": "The DFT code and BoltzTraP2 26.3.1"}, "notes": ["A carrier's mass is the harmonic mean over directions.", "The distance to the next band is the least at one k-point, among the states within 0.1 eV of the edge.", "A density-of-states mass is that of one band with both spins which would hold as many carriers.", "The moments are held in their order, which a real crystal may have lost at 300 K. Another order, even of nearly the same energy, can halve or double a heavy mass.", "These masses can depend strongly on the U, and with the same U two codes differed by a quarter in one of our tests. Real carriers in such a crystal may hop as small polarons, which are left out.", "Coordinates of k are in the reciprocal axes of the conventional cell.", "The remaining notes are on the crystal's structure and ground state.", "In our tests on oxides, the gap in r²SCAN with a U missed measured ones by 0.5 eV on average, and was about as often too wide as too narrow.", "r²SCAN+U can choose the wrong magnetic order, or give one to a crystal that really has none."], "caution": "Some of these results are doubtful; see the notes after them.", "structure": {"cell": {"a": 9.385, "b": 5.37, "c": 9.312, "beta": 109.89}, "sites": [["Y", "8f", 0.1368, 0.2159, 0.6352], ["Cr", "4c", 0.25, 0.25, 0], ["Cr", "4e", 0, 0.2643, 0.25], ["O", "8f", 0.071, 0.2368, 0.0706], ["O", "8f", 0.1511, 0.479, 0.8342], ["O", "8f", 0.1618, 0.0219, 0.3543]], "relaxed_in": "r²SCAN+U (U = 1 eV on Cr)", "starting_structure": "a calculated one from the Alexandria database"}, "values": {"electron_mass_mₑ": 1.2, "electron_masses_by_direction_mₑ": {"along [10−1]": 0.66, "along b": 1.9, "along [101]": 1.9}, "electron_density_of_states_mass_mₑ": 0.85, "effective_density_of_conduction_states_at_300_K_per_cm3": 2e+19, "conduction_bottom_at": "Γ", "distance_to_the_next_conduction_band_of_its_spin_eV": 0.27, "distance_to_the_conduction_bottom_of_the_other_spin_eV": 0.06, "hole_mass_mₑ": 4.5, "hole_masses_by_direction_mₑ": {"at 11° from [10−1]": 3.1, "along b": 5.6, "at 12° from [101]": 5.7}, "hole_density_of_states_mass_mₑ": 3.7, "effective_density_of_valence_states_at_300_K_per_cm3": 1.8e+20, "valence_top_at": "zone-boundary point k = (1, 0, 0)", "distance_to_the_next_valence_band_of_its_spin_eV": 0.0, "distance_to_the_valence_top_of_the_other_spin_eV": 0.05}, "ground_state": {"method": "r²SCAN+U", "program": "dft", "energy_above_hull_meV_per_atom": 53, "magnetic_order": "ferrimagnetic"}, "notes_on_the_results": {"notes": ["The remaining notes are on the crystal's structure and ground state.", "The crystal lies 53 meV per atom above another structure of this formula, one from the Materials Project in space group Pnma.", "Its opposed Cr moments are equal, as in an antiferromagnet, and it counts as ferrimagnetic only because no symmetry relates their sites."], "on_the_method": {"known_error": "We have no test on magnets or on bands as narrow as its holes', whose masses depend strongly on the functional and the U, and whose real carriers often hop as small polarons."}}, "run_times": {"this_property": ["r²SCAN+U single point with band energies, 5 runs (20 atoms, 192 k-points, spin-polarised): from 24 s (bands at 69 k-points) to 61 s (bands at 320 k-points) on 16 vCPUs (AMD EPYC), summing to 3.7 min.", "BoltzTraP2, band interpolation and Boltzmann transport (20 atoms, 16 bands, 588 irreducible k-points): 10 s on 4 vCPUs (AMD EPYC).", "Together these used 60 vCPU-minutes."]}}